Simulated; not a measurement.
{"formula": "La3IrAg", "space_group": "Pnma", "property": "orbital make-up of the electronic states", "method": {"name": "r²SCAN, with Löwdin's projections of the states", "program": "our DFT code", "known_error": "In our tests on 61 crystals, our DFT code and VASP agreed within 0.05 eV on a centre and 1 point on a share nine times in ten, but another choice of orbitals often changes a share by 10 to 60% of itself, and typically moves a centre by 0.1 eV, or by 0.3 for an early metal's d and 0.7 for a metal's p."}, "notes": ["Our DFT code projects the states on free atoms' orbitals, made orthogonal by Löwdin's method, and our own script averages over energy, so counts and shares are approximate.", "A shell's centre is the mean energy of the middle 80% of its filled states, over all its element's atoms, and its marks are the means around their 10% and 90% points. Its count includes its share of the bonds, so a formally empty shell has one too.", "Energies are from the Fermi level, and states are counted down to −12 eV, or −17 for La 5d. A shell may have gaps between its marks, so its centre is a mean and needn't be a level. Weight in a distant band can pull a mark far out, and the centre too.", "Densities of states are of both spins, and are converged to about 5%, except beside narrow peaks and in dips. Those at the Fermi level are averaged over about 0.1 eV, so beside a steep edge they take in its tail.", "The rest of the states lies in shells that aren't named, such as most elements' outer s, or in no orbital, as between the atoms. Most metals' empty p shells aren't projected on, so their neighbours' counts and shares take in part of that weight.", "The d shell of La is wide enough to take in part of the neighbours' states, so its weight in the filled states and at the Fermi level can be too high.", "The f shell of La is empty in the free atom, so its count is mixed in from other states, and its weight in the filled states and at the Fermi level depends much on the projection.", "These states are calculated without spin–orbit coupling, which would split Ir 5d."], "values": {"filled_shells": {"La 5d": {"electrons_per_atom": 2.2, "centre_eV": -1.92, "lower_mark_eV": -3.9, "upper_mark_eV": -0.2}, "La 4f": {"electrons_per_atom": 0.2, "centre_eV": -2.13, "lower_mark_eV": -3.7, "upper_mark_eV": -0.2}, "Ir 5d": {"electrons_per_atom": 7.9, "centre_eV": -2.93, "lower_mark_eV": -3.5, "upper_mark_eV": -2.4}, "Ag 4d": {"electrons_per_atom": 9.7, "centre_eV": -5.06, "lower_mark_eV": -5.2, "upper_mark_eV": -5.0}}, "states_at_the_fermi_level_per_eV_per_atom": 0.84, "mean_states_per_eV_per_atom_in_ranges_from_the_fermi_level": {"−1.5 to 0 eV": 0.65, "−0.3 to 0 eV": 0.83, "0 to 0.3 eV": 1.0, "0 to 1.5 eV": 1.25}, "shares_at_the_fermi_level_percent": {"La 5d": 70, "La 4f": 7, "Ir 5d": 4, "Ag 4d": 1, "the rest": 18}, "states_at_the_fermi_level_per_eV_per_atom_of_its_element": {"La 5d": 0.98, "La 4f": 0.095, "Ir 5d": 0.15, "Ag 4d": 0.045}}, "structure": {"cell": {"a": 8.447, "b": 4.773, "c": 14.734}, "sites": [["La", "4c", 0.0051, 0.25, 0.1085], ["La", "4c", 0.1454, 0.25, 0.5199], ["La", "4c", 0.3332, 0.25, 0.7901], ["Ir", "4c", 0.1924, 0.25, 0.9498], ["Ag", "4c", 0.3877, 0.25, 0.1732]], "relaxed_in": "r²SCAN", "starting_structure": "a calculated one from the Alexandria database"}, "ground_state": {"method": "r²SCAN", "program": "our DFT code", "energy_above_hull_meV_per_atom": 5, "magnetic_order": "none"}, "notes_on_the_results": {"notes": ["Within 1.5 eV of the Fermi level the density of states, per eV and atom and averaged over about 0.1 eV, is highest (1.63) at the upper end of that range. Within 1.5 eV of the Fermi level it is lowest (0.22) at the lower end of that range."]}, "run_times": {"this_property": ["Our DFT code, r²SCAN single point with density of states (20 atoms, 120 k-points, 560-point k-mesh for the density of states): 3.7 min on 16 vCPUs (Intel Xeon)."]}}